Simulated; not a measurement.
{"film": "amorphous In–Ga–Zn oxide (In:Ga:Zn = 3:1:2)", "atoms_in_a_cell": {"In": 36, "Ga": 12, "Zn": 24, "O": 96}, "method": "Plane-wave PAW calculations in our DFT code, on periodic amorphous cells of about 72 metal atoms, which a learned potential quenched and r²SCAN relaxed. The other methods are single points there, and the nuclei are at rest. DD-PBE0 has 1/ε∞ of exact exchange, and HISS is a double range-separated hybrid. DD-RSH-CAM has Thomas and Fermi's range here, counting the d shells, which isn't fitted to ε(q) as the published method's is. In the gaps that share is 0.26 and that range 1.28 Å⁻¹, while for ε∞ DD-PBE0's share is 1.11 over r²SCAN's ε∞ of the cell. The structures are from the one k-point (¼, ¼, ¼), and the levels and masses from a 2×2×2 mesh that includes Γ. Permittivities are by perturbation theory, with the field on a shifted 2×2×2 mesh. The middle of the smooth cutoff is at 540 eV, or 510 in the hybrids and 570 in TASK, and the ageing's trials were at 330.", "film's_making": "The film is modelled by 7 cubic, periodic and stoichiometric cells of 168 atoms, with no surface and no hydrogen of their own. A learned potential cooled each from a melt, at 10 K/ps from 1,900 to 700 K, at no pressure. 1 more of this film's cells was dropped for beginning to crystallise. r²SCAN relaxed the cells to zero pressure, though a cube keeps a shear stress of about 1 GPa, and aged them: it put a vacancy (neutral, and +2) or a proton at each O, or a hydride beside each metal atom, relaxed, undid that and relaxed again, and kept any form that was over 0.04 eV lower with no O–O or metal–metal bond. A wider search can still find lower ones. A sputtered or ALD film isn't made so, and its structure may differ.", "definitions": "The gap is from the highest filled level to the lowest empty one. The former is a localised tail state, so it isn't a Tauc gap. An edge's zero is the electrostatic potential within 0.5 Å of the O nuclei, less the free atom's, as a mean. It depends on the PAW datasets, so only changes between films in one method mean anything. Those aren't band offsets, since the zero moves with O's neighbours, as a core level does. The mass is the mean of three at the conduction band's minimum, with no carriers. The ions' part is harmonic and at fixed strain, and one soft mode can raise it greatly, so a film's is its cells' median. A metal atom is bonded to each O within 2.65 Å for In, 2.4 for Ga and 2.5 for Zn. The number of atoms that a state is spread over is the inverse of the sum of their shares' squares. Bragg strength is the mean of the three largest |⟨exp(ik·r)⟩|², and crystal-like atoms are counted by Steinhardt's q₆, each for the more ordered of the cations and the anions. A cell that passed 0.35 or 25% was dropped.", "known_errors": "In one cell of InGaZnO₄, Γ alone gave gaps within 0.05 eV (1.1%) of this mesh's in r²SCAN, TASK, HSE06, PBE0, DD-RSH-CAM and G₀W₀, and finer meshes raised r²SCAN's ε∞ by 0.4%. G₀W₀'s gap there, at Γ, was 21% wider from HSE06 than from r²SCAN. Before any ageing, eight cells of InGaZnO₄ that were three times as large had mean gaps at Γ 11 ± 4% narrower in r²SCAN and 7 ± 2% in HSE06 than eight of this size (with standard errors). So the gap isn't converged in size, probably since a larger cell holds a deeper tail state. In r²SCAN those cells were 1.3 ± 0.8% denser, and their mean bonds 0.1 to 0.2% longer. For ten cells drawn at random across the films, r²SCAN in VASP (at 600 eV, with its own PAW datasets) gave gaps at Γ 1.2 to 2.7% narrower than our DFT code's, and pressures of 0.8 to 1.1 GPa, which our DFT code's stiffnesses turn into 0.8 to 1.2% more volume. With harder datasets, at 750 eV and Γ alone, one of them had −0.6 GPa.", "lab_check": "Against measured films, r²SCAN's densities of InGaZnO₄, In₂O₃ and Ga₂O₃ were 2.3% off and the peaks of six bond lengths 0.9% (root mean squares), within our bars of 5 and 2%. Ten measured gaps, of eight compositions from In:Ga:Zn 1:0:1 to Ga₂O₃, were compared with the nearest of ours. On average HSE06's were 21% too narrow, which misses our bar of 15%, r²SCAN's 56%, TASK's 25% and those of G₀W₀ on r²SCAN 6%, while HISS's were 8% too wide, DD-PBE0's 9% and DD-RSH-CAM's 34%. A measured gap is an extrapolated onset, which leaves out the tail states that set these. HSE06's changes with composition were off by 18% of the measured changes (0.14 eV), within our bar of 50%. With no bar set, for InGaZnO₄ and Ga₂O₃ the root of DD-PBE0's ε∞ was 3 to 5% under the refractive index at 620 to 980 nm, and that ε∞ with the ions' part was 1 and 10% over the static permittivity. The masses and edges weren't checked.", "network_in_r²SCAN": {"percent_of_atoms_by_their_number_of_bonds": {"In": {"4": 3, "5": 47, "6": 48, "7": 1}, "Ga": {"4": 73, "5": 25, "6": 2}, "Zn": {"3": 1, "4": 77, "5": 20, "6": 2}, "O": {"3": 36, "4": 64, "5": 0}}, "bonds'_quartiles_Å": {"In–O": [2.107, 2.16, 2.232], "Ga–O": [1.838, 1.865, 1.906], "Zn–O": [1.945, 1.989, 2.049]}, "percent_of_linked_polyhedra_that_share": {"a corner": 78, "an edge": 22, "a face": 0}, "radius_of_a_cell's_widest_void_to_the_nuclei_Å": 2.6, "Bragg_strength": 0.19, "percent_of_crystal-like_atoms": 4, "mean_Bader_charges_e": {"In": 1.93, "Ga": 1.93, "Zn": 1.3, "O": -1.29}}, "edge_states_in_HSE06": {"highest_filled": {"atoms_that_it_is_spread_over": 14, "percent_on": {"In": 2, "Ga": 1, "Zn": 12, "O": 85}}, "lowest_empty": {"atoms_that_it_is_spread_over": 149, "percent_on": {"In": 31, "Ga": 6, "Zn": 13, "O": 51}}}, "warnings_on_these_values": ["permittivities: soft_polar_mode (in 7 of 7 cells)"], "values": {"gap, in eV": {"mean": {"r²SCAN": 1.11, "TASK": 2.02, "HSE06": 2.19, "HISS": 3.1, "DD-PBE0": 2.98, "DD-RSH-CAM": 3.78, "G₀W₀ on r²SCAN": 2.52}, "standard_deviation_over_cells": {"r²SCAN": 0.08, "TASK": 0.1, "HSE06": 0.07, "HISS": 0.08, "DD-PBE0": 0.07, "DD-RSH-CAM": 0.07, "G₀W₀ on r²SCAN": 0.1}}, "valence edge against a reference at the O atoms, in eV": {"mean": {"r²SCAN": -10.18, "TASK": -10.68, "HSE06": -11.0, "HISS": -12.02, "DD-PBE0": -11.48, "DD-RSH-CAM": -12.31}, "standard_deviation_over_cells": {"r²SCAN": 0.06, "TASK": 0.08, "HSE06": 0.06, "HISS": 0.07, "DD-PBE0": 0.06, "DD-RSH-CAM": 0.06}}, "conduction edge against a reference at the O atoms, in eV": {"mean": {"r²SCAN": -9.07, "TASK": -8.67, "HSE06": -8.81, "HISS": -8.92, "DD-PBE0": -8.5, "DD-RSH-CAM": -8.54}, "standard_deviation_over_cells": {"r²SCAN": 0.02, "TASK": 0.03, "HSE06": 0.02, "HISS": 0.03, "DD-PBE0": 0.03, "DD-RSH-CAM": 0.03}}, "electron's effective mass, in m₀": {"mean": {"r²SCAN": 0.213, "TASK": 0.268, "HSE06": 0.241}, "standard_deviation_over_cells": {"r²SCAN": 0.004, "TASK": 0.006, "HSE06": 0.005}}, "optical permittivity ε∞": {"mean": {"r²SCAN": 4.28, "DD-PBE0": 3.85}, "standard_deviation_over_cells": {"r²SCAN": 0.06, "DD-PBE0": 0.07}}, "ions' part of the static permittivity": {"median": {"r²SCAN": 10.0}, "standard_deviation_over_cells": {"r²SCAN": 1.7}}, "density, in g/cm³": {"mean": {"r²SCAN": 6.19}, "standard_deviation_over_cells": {"r²SCAN": 0.1}}, "mean In–O bond, in Å": {"mean": {"r²SCAN": 2.181}, "standard_deviation_over_cells": {"r²SCAN": 0.011}}, "mean Ga–O bond, in Å": {"mean": {"r²SCAN": 1.888}, "standard_deviation_over_cells": {"r²SCAN": 0.015}}, "mean Zn–O bond, in Å": {"mean": {"r²SCAN": 2.011}, "standard_deviation_over_cells": {"r²SCAN": 0.014}}, "mean number of bonds of In": {"mean": {"r²SCAN": 5.48}, "standard_deviation_over_cells": {"r²SCAN": 0.13}}, "mean number of bonds of Ga": {"mean": {"r²SCAN": 4.3}, "standard_deviation_over_cells": {"r²SCAN": 0.13}}, "mean number of bonds of Zn": {"mean": {"r²SCAN": 4.22}, "standard_deviation_over_cells": {"r²SCAN": 0.11}}, "mean number of bonds of O": {"mean": {"r²SCAN": 3.65}, "standard_deviation_over_cells": {"r²SCAN": 0.07}}}, "ageing_in_r²SCAN": {"trials": 2696, "of_which_lowered_the_cell": 6, "lower_forms_taken": 3, "each_cell's_fall_in_energy_eV": [0.23, 0.0, 0.0, 0.16, 0.0, 0.0, 0.0], "like_trials_afterwards_at_random_sites": 168, "falls_of_over_0.04_eV_in_those": []}, "note_on_the_runs": "A run of the ageing, or of its test, holds dozens to hundreds of relaxations, of which only the longest gives the steps and atoms below. A figure in a warning there is one run's.", "run_times": ["anneals by molecular dynamics, and relaxations with a learned potential, and not DFT, 7 runs (168 atoms): 125 to 1,118 s each on one shared H100.", "r²SCAN relaxation of the atoms and the volume, in our DFT code, 9 runs (168 atoms): 9 to 20 s each on one H200.", "r²SCAN relaxations that age the cell, in our DFT code, 13 runs (167 to 169 atoms): 114 to 1,218 s each on one H200.", "permittivities by perturbation theory, in r²SCAN and then DD-PBE0, in our DFT code, 7 runs (168 atoms): 169 to 184 s each on one H200.", "single points in r²SCAN, TASK, HSE06, HISS, DD-PBE0, DD-RSH-CAM, with the search for lower states, in our DFT code, 7 runs (168 atoms): 186 to 229 s each on one H200.", "G₀W₀ on r²SCAN, in our DFT code, 7 runs (168 atoms): 37 to 48 s each on one H200.", "effective masses by perturbation theory, in r²SCAN, TASK and HSE06, in our DFT code, 7 runs (168 atoms): 21 to 31 s each on one H200.", "r²SCAN relaxations that test the cell's ageing, in our DFT code, 7 runs (167 to 169 atoms): 91 to 126 s each on one H200."]}